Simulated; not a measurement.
{"material": "amorphous La₂Si₂O₇", "defect": "electrons trapped by the film itself, singly and as a closed-shell pair", "method": "These results are calculated by density functional theory, in the hybrid HSE06 unless a key names another functional. The film is modelled by 6 periodic cells, with no surface, which were chosen from 8 for a low energy, a wide gap and few dangling bonds. First the learned potential PET-MAD-S 1.6 quenched them from the melt at about 70 K/ps, with springs to keep hot anions from pairing. r²SCAN then aged each by keeping whichever of over 100 local disturbances lowered it, and r²SCAN+rVV10 relaxed it to zero stress. Plain r²SCAN then relaxed its atoms once more. Each site is one cell, with the deepest trap that was found in it at each charge. A pair can lie elsewhere than a single carrier, or switch several bonds, so U needn't be one trap's. Our plane-wave PAW DFT code relaxed each charge at fixed volume and spin, first in r²SCAN (500 eV) from distorted starts and from the neighbouring charges' structures, and then in HSE06 (450 eV) from the best of those, at Γ. Spin–orbit coupling and zero-point motion are left out. Charged cells have Kumagai and Oba's correction, and vertical levels that of Gake et al., both in our own code, with the film's dielectric constants from perturbation theory in r²SCAN, at Γ in one to three of its cells.", "known_error": "In our tests, mostly on vacancies, H and main-group guests in oxides and nitrides, a site's thermodynamic level in HSE06 moved by 0.05 eV in VASP at the same structures (root mean square), by 0.2 in a cell four times as large, and by 0.2 with 60% more starts, which moved a mean of six sites by 0.1. Most hardly moved, and a few by 1 eV or more. Those starts moved HSE06's vertical levels by 0.4 eV, and formation energies in both HSE06 and r²SCAN by 0.2, apart from two sites in Si₃N₄. Where we compared them, HSE06's gaps of such cells lay from about 1.5 eV under measured ones (SiO₂ and AlN) to about 1 over (Nb₂O₅), so whether a level near an edge is in a real film's gap isn't settled.", "check_against_measurements": "In HSE06, eleven vertical levels in amorphous oxides were 0.9 eV from measured absorption, photoemission and detrapping energies (root mean square), which misses our bar of 0.6, though an absorption also has the attraction that these leave out. The error in a change was 1.2 eV, against 2.1 for predicting none. HSE06's thermodynamic levels in two silicate glasses failed against redox potentials in melts: under 80% of pairs were in order, and changes were worse than predicting none. A melt compensates each charge and these cells don't, and the errors follow the defect's charge, by about 1 eV for each unit.", "definitions": "A level is the Fermi level at which two relaxed charges are equal in energy, whatever barrier lies between them. A vertical level keeps the atoms of its first charge, and has no attraction between electron and hole. Each method's edges are its own highest filled and lowest empty levels of the same cell with nothing added. They can be tail states, and they and the film's own traps can lie on the miscoordinated atoms that a fast quench leaves. U is the level at which a charge gains an electron less that at which it loses one. A carrier counts as spread if under about half of it lies in a sphere of 15 atoms' volume. So small a cell can't hold a shallow, hydrogen-like state. A state with no unpaired electron is spin-restricted. Each method has its own state of each charge, which is the lowest that it found, except that one with a spread carrier has to be 0.7 eV lower to count. Charges that weren't tried can be lower, as the film itself can trap further carriers. A bond is any contact within 0.45 Å of the covalent radii's sum that no third atom bridges at over 80°. An atom's spin or share is that in its Voronoi cell.", "charges_tried": ["0", "−1", "−2"], "site": "5 of 6", "the_host_cells_atoms_by_number_of_bonds_in_r2scan": {"La": {"7": 4, "8": 13, "9": 3}, "O": {"2": 2, "3": 37, "4": 31}, "Si": {"4": 20}}, "structure_before_relaxing_made_from_the_r2scan_host": {"lattice_angstrom": [[11.786, 0.058, 0.11], [0.051, 11.281, -0.24], [0.107, -0.241, 11.636]], "positions_angstrom": {"La1": [4.78, 4.21, 3.66], "La2": [4.64, 8.33, 8.77], "La3": [4.33, 10.48, 3.99], "La4": [0.31, 7.92, 4.21], "La5": [5.18, 3.74, 9.41], "La6": [7.48, 11.22, 8.01], "La7": [5.59, -0.11, 11.48], "La8": [0.71, 4.44, 2.29], "La9": [8.58, 6.7, 8.09], "La10": [9.68, 0.58, 11.57], "La11": [11.52, 8.8, 8.54], "La12": [2.45, 5.19, 6.98], "La13": [11.77, 4.0, 9.86], "La14": [10.41, 7.96, 0.88], "La15": [6.3, 6.34, 0.72], "La16": [2.99, 0.35, 8.51], "La17": [12.07, 11.17, 2.31], "La18": [8.87, 5.41, 3.88], "La19": [8.49, 3.2, 6.7], "La20": [7.99, 10.57, 2.6], "O21": [4.79, 10.36, 1.65], "O22": [6.49, 4.02, 1.76], "O23": [2.78, 7.4, 10.29], "O24": [6.23, 8.9, 3.96], "O25": [8.56, 5.87, 1.37], "O26": [8.06, 9.65, 6.59], "O27": [0.55, 6.13, 5.84], "O28": [2.44, 9.76, 0.33], "O29": [11.92, 0.78, 7.49], "O30": [6.97, 8.13, 9.32], "O31": [4.5, 5.45, 10.89], "O32": [4.48, 1.74, 5.13], "O33": [2.77, 1.44, 0.52], "O34": [9.53, 3.14, 4.54], "O35": [11.97, 8.89, 2.26], "O36": [10.41, 8.49, 6.34], "O37": [2.8, 3.29, 2.46], "O38": [3.59, 2.59, 7.53], "O39": [2.21, 9.66, 9.34], "O40": [0.2, 4.15, 7.41], "O41": [1.77, 1.69, 9.85], "O42": [11.02, 6.5, 8.27], "O43": [6.56, 6.21, 3.85], "O44": [0.2, 0.73, 0.2], "O45": [4.75, 5.94, 8.18], "O46": [3.5, 8.15, 1.96], "O47": [9.35, 1.18, 7.39], "O48": [9.44, 8.17, 9.94], "O49": [12.16, 8.43, 10.85], "O50": [7.64, 8.42, 0.37], "O51": [4.57, 5.13, 5.78], "O52": [6.71, 3.13, 4.75], "O53": [9.6, 1.11, 2.65], "O54": [2.24, 4.91, 9.64], "O55": [4.41, 5.82, 2.05], "O56": [9.76, 5.34, 6.28], "O57": [11.77, 2.39, 3.24], "O58": [9.77, 10.25, 0.97], "O59": [2.67, 7.62, 7.2], "O60": [8.24, 7.52, 5.2], "O61": [10.84, 5.45, 0.23], "O62": [4.05, 9.81, 6.74], "O63": [7.81, 10.37, 10.43], "O64": [10.66, 1.94, 9.59], "O65": [0.79, 3.28, 0.23], "O66": [5.9, 7.36, 6.23], "O67": [2.18, 6.11, 0.66], "O68": [10.77, 6.39, 3.15], "O69": [6.58, 1.52, 6.77], "O70": [6.47, 0.42, 4.32], "O71": [4.89, 1.89, 2.09], "O72": [7.13, 4.95, 10.31], "O73": [6.96, 5.07, 7.14], "O74": [2.68, 8.84, 4.7], "O75": [7.47, 2.58, 9.24], "O76": [2.68, 0.6, 3.01], "O77": [1.42, 9.88, 6.72], "O78": [2.5, 3.5, 5.28], "O79": [9.9, 3.74, 2.1], "O80": [10.26, 10.76, 8.91], "O81": [7.21, 1.38, 1.05], "O82": [5.1, -0.34, 9.29], "O83": [2.03, 6.26, 3.23], "O84": [5.51, 2.39, 11.3], "O85": [0.24, 10.82, 4.57], "O86": [9.04, 3.42, 11.34], "O87": [2.29, 0.83, 6.03], "O88": [9.29, 4.47, 8.9], "O89": [9.38, 9.58, 4.1], "O90": [4.91, 8.66, 11.22], "Si91": [6.12, 2.6, 1.15], "Si92": [6.63, 7.56, 4.73], "Si93": [2.94, 5.83, 10.77], "Si94": [0.93, 11.26, 5.9], "Si95": [3.02, 6.6, 2.03], "Si96": [10.56, 0.88, 8.4], "Si97": [10.17, 2.49, 3.23], "Si98": [5.58, 5.83, 6.78], "Si99": [6.15, 1.7, 5.23], "Si100": [3.16, 2.26, 5.98], "Si101": [2.76, 8.93, 6.3], "Si102": [3.22, 1.8, 2.07], "Si103": [3.91, 9.25, 0.87], "Si104": [1.92, 8.78, 10.65], "Si105": [1.44, 1.59, 11.42], "Si106": [9.08, 8.95, 5.56], "Si107": [8.24, 3.81, 9.94], "Si108": [8.0, 8.72, 10.49], "Si109": [11.24, 5.53, 6.93], "Si110": [9.53, 4.71, 0.82]}}, "gap_in_hse06_ev": 5.53, "gap_in_r2scan_ev": 4.51, "levels": [{"charges": "0/−1", "above_valence_edge_in_hse06_ev": 4.76, "below_conduction_edge_in_hse06_ev": 0.77, "above_valence_edge_in_r2scan_ev": 3.96}, {"charges": "−1/−2", "above_valence_edge_in_hse06_ev": 4.91, "below_conduction_edge_in_hse06_ev": 0.62, "above_valence_edge_in_r2scan_ev": 4.4}, {"charges": "0/−2", "above_valence_edge_in_hse06_ev": 4.83, "below_conduction_edge_in_hse06_ev": 0.7, "above_valence_edge_in_r2scan_ev": 4.18}], "vertical_levels": [{"from_charge": "−1", "to_charge": "0", "above_valence_edge_in_hse06_ev": 3.43, "below_conduction_edge_in_hse06_ev": 2.1}, {"from_charge": "−2", "to_charge": "−1", "above_valence_edge_in_hse06_ev": 2.32, "below_conduction_edge_in_hse06_ev": 3.21}], "u_by_charge_in_hse06_ev": {"−1": 0.16}, "states_in_hse06": [{"charge": "0", "unpaired_electrons": 0, "lowest_of_the_charges_tried_at_fermi_levels": "below 4.76 eV", "unpaired_electrons_tried_in_either_method": [0], "starts": {"HSE06": 2, "r²SCAN": 3}, "largest_force_ev_per_angstrom": 0.017, "relaxed_positions_of_atoms_that_moved_over_0.15_angstrom": {"La4": [0.48, 7.81, 4.12], "La6": [7.53, 10.99, 7.98], "La9": [8.43, 6.62, 8.27], "La11": [11.37, 8.83, 8.42], "La20": [8.04, 10.62, 2.74], "O26": [8.51, 9.05, 7.14], "O28": [2.28, 9.68, 0.39], "O35": [11.81, 8.96, 2.31], "O36": [10.75, 8.6, 5.98], "O42": [10.85, 6.63, 8.14], "O43": [6.7, 6.22, 3.81], "O47": [9.24, 1.16, 7.52], "O48": [9.35, 8.1, 10.07], "O49": [12.11, 8.47, 10.71], "O50": [7.49, 8.42, 0.43], "O51": [4.55, 5.32, 5.67], "O58": [9.64, 10.18, 1.01], "O59": [2.51, 7.66, 7.19], "O60": [8.43, 7.72, 4.89], "O66": [6.22, 7.29, 6.24], "O68": [10.9, 6.31, 3.06], "O69": [6.61, 1.29, 6.75], "O73": [6.81, 4.92, 7.25], "O85": [0.3, 10.98, 4.58], "O87": [2.25, 0.95, 6.18], "O89": [9.01, 10.23, 4.71], "O90": [4.78, 8.8, 11.16], "Si92": [6.77, 7.58, 4.67], "Si106": [9.22, 8.99, 5.68]}}, {"charge": "−1", "unpaired_electrons": 1, "carriers": "bound", "lowest_of_the_charges_tried_at_fermi_levels": "above 4.76 eV and below 4.91 eV", "correction_included_in_hse06_ev": 0.13, "atoms_with_most_spin": [{"atom": "La16", "spin": 0.26, "bonds": "O at 2.29, O at 2.42, O at 2.42, O at 2.54, O at 2.59, O at 2.61, O at 3.01 Å"}, {"atom": "La5", "spin": 0.21, "bonds": "O at 2.38, O at 2.40, O at 2.44, O at 2.60, O at 2.63, O at 2.77, O at 3.03, O at 3.17 Å"}, {"atom": "La7", "spin": 0.17, "bonds": "O at 2.31, O at 2.49, O at 2.50, O at 2.52, O at 2.54, O at 2.59, O at 2.95, O at 2.96 Å"}], "other_minima": [{"uncorrected_energy_over_this_in_hse06_ev": 0.2, "unpaired_electrons": 1}, {"uncorrected_energy_over_this_in_hse06_ev": 0.51, "unpaired_electrons": 1}, {"uncorrected_energy_over_this_in_hse06_ev": 0.93, "unpaired_electrons": 1}], "unpaired_electrons_tried_in_either_method": [1], "starts": {"HSE06": 7, "r²SCAN": 14}, "largest_force_ev_per_angstrom": 0.014, "relaxed_positions_of_atoms_that_moved_over_0.15_angstrom": {"La4": [0.48, 7.74, 4.08], "La6": [7.56, 10.88, 7.94], "La7": [5.53, 0.08, 11.32], "La9": [8.44, 6.6, 8.31], "La11": [11.41, 8.82, 8.36], "La13": [11.85, 3.86, 9.86], "La16": [3.2, 0.47, 8.55], "O22": [6.68, 3.92, 2.05], "O26": [8.59, 8.94, 7.14], "O27": [0.48, 6.02, 5.75], "O28": [2.32, 9.61, 0.41], "O29": [11.79, 0.93, 7.54], "O35": [11.78, 8.95, 2.3], "O36": [10.78, 8.58, 5.88], "O38": [3.61, 2.77, 7.54], "O39": [2.39, 9.77, 9.39], "O42": [10.86, 6.62, 8.1], "O45": [4.69, 6.09, 8.07], "O46": [3.83, 7.96, 1.68], "O47": [9.22, 1.16, 7.55], "O48": [9.34, 8.1, 10.11], "O49": [12.15, 8.5, 10.67], "O50": [7.4, 8.38, 0.4], "O51": [4.55, 5.35, 5.67], "O52": [6.63, 3.09, 4.97], "O55": [4.47, 5.59, 1.95], "O58": [9.58, 10.12, 1.0], "O59": [2.44, 7.73, 7.11], "O60": [8.43, 7.69, 4.84], "O64": [10.58, 1.89, 9.75], "O66": [6.19, 7.34, 6.19], "O68": [10.9, 6.23, 3.06], "O69": [6.58, 1.25, 6.8], "O72": [7.26, 5.07, 10.26], "O73": [6.85, 4.98, 7.21], "O74": [2.58, 8.99, 4.66], "O77": [1.34, 10.05, 6.74], "O82": [5.32, -0.53, 9.11], "O83": [2.19, 6.26, 3.1], "O84": [5.73, 2.61, 11.46], "O85": [0.2, 11.15, 4.61], "O87": [2.21, 1.02, 6.19], "O89": [8.93, 10.22, 4.74], "O90": [4.8, 9.0, 11.02], "Si91": [6.24, 2.59, 1.29], "Si92": [6.76, 7.59, 4.63], "Si94": [0.85, 11.45, 5.98], "Si95": [3.16, 6.49, 1.87], "Si101": [2.63, 9.07, 6.27], "Si106": [9.23, 8.94, 5.64]}}, {"charge": "−2", "unpaired_electrons": 0, "carriers": "bound", "lowest_of_the_charges_tried_at_fermi_levels": "above 4.91 eV", "correction_included_in_hse06_ev": 0.42, "trapped_pairs": [{"what": "a pair of electrons", "mainly_on": [{"atom": "Si94", "share": 0.56, "bonds": "O at 1.65, O at 1.85, O at 1.91 Å"}, {"atom": "O85", "share": 0.11, "bonds": "Si at 1.65, La at 2.32, La at 2.80 Å"}]}], "other_minima": [{"uncorrected_energy_over_this_in_hse06_ev": 0.52, "unpaired_electrons": 0}], "unpaired_electrons_tried_in_either_method": [0], "starts": {"HSE06": 2, "r²SCAN": 18}, "largest_force_ev_per_angstrom": 0.048, "relaxed_positions_of_atoms_that_moved_over_0.15_angstrom": {"La2": [4.7, 8.39, 8.63], "La4": [0.37, 8.05, 4.32], "La7": [5.47, -0.04, 11.37], "La11": [11.52, 8.96, 8.38], "La16": [2.77, 0.29, 8.35], "O28": [2.35, 9.6, 0.32], "O29": [11.95, 0.28, 7.73], "O40": [0.3, 4.24, 7.47], "O43": [6.55, 6.25, 3.7], "O45": [5.01, 5.9, 8.21], "O46": [3.81, 7.94, 1.65], "O48": [9.35, 8.1, 10.1], "O50": [7.39, 8.4, 0.38], "O51": [4.71, 5.07, 5.81], "O55": [4.34, 5.6, 2.05], "O59": [3.21, 7.41, 7.0], "O60": [8.22, 7.61, 5.0], "O62": [3.86, 9.86, 6.66], "O73": [7.17, 5.13, 6.99], "O74": [2.83, 8.7, 4.57], "O77": [1.25, 9.02, 6.59], "O78": [2.66, 3.56, 5.27], "O80": [10.06, 10.78, 9.07], "O83": [2.0, 6.37, 3.09], "O85": [0.41, 10.83, 4.6], "O87": [2.17, 1.02, 6.12], "O89": [9.28, 9.81, 4.17], "O90": [4.81, 8.91, 10.99], "Si94": [0.4, 12.15, 5.59], "Si98": [5.73, 5.82, 6.75], "Si101": [2.78, 8.73, 6.18]}}]}